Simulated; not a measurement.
{"kind": "the pinning of a ferroelectric domain wall by a point defect", "material": "PbTiO₃", "phase": "the tetragonal perovskite (P4mm), whose non-polar parent is cubic", "condition": "on its own relaxed lattice", "wall": "head-to-tail 90° wall on (101)", "defect": "Mg in place of Ti paired with a vacancy of O, neutral", "site": "at (0.5, 0.5, 0.5) and (0.5, 0.5, 0) of the non-polar parent's cell", "method": "Plane-wave PAW DFT at 0 K, with no applied field and no zero-point energy, in our DFT code, whose builds are named with the runs below. The main method is r²SCAN+rVV10, on whose forces the structures were relaxed. The periodic cell has 260 sites and two walls, and is 37 Å long. Its vectors are held at the clean cell's for each place. The defect repeats every 9.6 Å along the wall, one to 89 Å², and every energy is for that area. One wall was put at 7 places, 1.4 Å apart. At each, the defect began on its own site, wherever the switching had carried that, and its diffusion wasn't searched. Deep in a domain the defect lies 9.3 Å or more from either wall. Each time DFT relaxed it, the learned potential PET-MAD then relaxed 11 shaken copies, and DFT tried the lowest other forms that it found, and those from the wall's other places, if any. These walls slide easily, so each was held in place by one weighted sum of the polar shifts about it, with steps that PET-MAD proposed, and the barriers are read from those seven energies, which makes them lower bounds. At the lowest place the wall was then let go. The values in r²SCAN, PBEsol, LDA and HSE06 are single points on the main method's structures, which tend to agree better than separate relaxations would. In one test such points' barriers in the LDA and HSE06 changed by 15 mJ/m² with the cell's length, which is more than this wall's whole barrier, so those aren't given. Our DFT code's energies are on a shifted 2×2×1 k-mesh, at a cutoff of 540 eV (510 in HSE06). Its search for lower electronic states was on for each of those points, which were closed shells, without spin.", "numerical_checks": "For 55 cases in AlN, GaN and ZnO, a cell of 1.5 or 2 times the area, with longer columns, changed 54 bindings by 0.012 eV on average (7% of their mean size, and 0.15 eV at most, though some under 0.04 eV rose by half or more), and one by 0.22 eV, or 46% (GaN's N vacancy with a charge of +3, which took another form in the wider cell). But the barrier through the defect, less the clean wall's, fell in 46 of the 47 that have one, on average by about 100% of its mean size, and in nine enough to change its sign. For three defects in PbTiO₃, at 2.25 times the area, those two changes were 27% and 87%. For six at HfO₂'s Pbca wall, at twice the area, they were 7% and 104%, and for a charged vacancy the second changed sign. At another of HfO₂'s (010) walls three bindings fell by 8 to 38%, most for a charged vacancy that had held the wall partway through a step. So barriers, and such bindings, hold only for the cell that is named. Other walls of fluorites, and the niobates, hadn't been compared so. In 16 cases VASP's bindings on the same structures differed by 4% on average. Three times as many shaken copies changed none of 15 defects in AlN, HfO₂ and PbTiO₃ by over 1 meV, but shakes can miss a lower form altogether. Only fluorites can have had such starts, and the method says if they did. ", "series": ["The head-to-tail 90° wall on (101), in PbTiO₃, on its own relaxed lattice, with a defect at (0.5, 0.5, 0.5) and (0.5, 0.5, 0) of the non-polar parent's cell, in a supercell of 260 sites, changing the defect"], "lab_check": "No measured barrier or binding energy was found, nor any directly measured wall energy, so those are unchecked. The check on walls' widths was missed. In the main method PbTiO₃'s 90° wall has a width 2ξ of 3.5 Å, against 10 to 15 Å imaged at room temperature (65 to 77% less), and its energy of 70 mJ/m² is 40% above an estimate from those images (both as quoted in arXiv:cond-mat/0109257). Its 180° wall on SrTiO₃'s lattice goes from −90% to +90% in 1.4 cells, against 2 to 3 (arXiv:2209.01912). BaTiO₃'s 90° wall couldn't be compared, since its unstrained tetragonal phase is unstable at 0 K. PbTiO₃'s c/a is 1.086 in the main method and 1.167 in plain r²SCAN, against 1.064 at room temperature (2 and 10% more; doi:10.1107/S2052520616005114). Fe paired with an oxygen vacancy pins walls more than Nb does, as the hardening of PZT suggests (PMC5458888).", "frame": "The wall lies in the xy plane, with the domain A above it and B below, and a step moves it upwards, so that B grows. From the non-polar parent, A's cations are shifted against its anions towards +x, and B's towards −x, and at a 90° wall both towards +z as well. A row is a line of atoms along x.", "meanings": "The binding energy is how far the lowest of the wall's places lies below the defect deep in the domain that it prefers. It's about zero or negative for a defect that repels the wall. The highest climb is the largest rise from any place to a later one as the wall passes, where steps beyond those calculated are taken to have the clean barrier.", "binding_energy_eV": {"r²SCAN+rVV10": 0.325, "r²SCAN": 0.34, "PBEsol": 0.302, "LDA": 0.299, "HSE06": 0.403}, "energy_deep_in_B_less_that_deep_in_A_eV": {"r²SCAN+rVV10": 0.111, "r²SCAN": 0.106, "PBEsol": 0.113, "LDA": 0.186, "HSE06": 0.085}, "clean_wall's_barrier_eV": {"r²SCAN+rVV10": 0.043, "r²SCAN": 0.047, "PBEsol": 0.047}, "highest_climb_to_pass_the_defect_upwards_and_downwards_eV": {"r²SCAN+rVV10": [0.478, 0.368], "r²SCAN": [0.492, 0.387], "PBEsol": [0.462, 0.349]}, "as_the_wall_passes": {"states": ["defect deep in A", "wall 3.6 Å below the pair's middle", "wall 2.2 Å below the pair's middle", "wall 0.8 Å below the pair's middle", "wall 0.6 Å above the pair's middle", "wall 2.1 Å above the pair's middle", "wall 3.4 Å above the pair's middle", "wall 4.9 Å above the pair's middle", "defect deep in B"], "energies_eV": {"r²SCAN+rVV10": [0.0, -0.242, -0.325, -0.311, -0.242, -0.183, -0.073, 0.035, 0.111], "r²SCAN": [0.0, -0.251, -0.34, -0.325, -0.254, -0.192, -0.078, 0.033, 0.106], "PBEsol": [0.0, -0.226, -0.302, -0.283, -0.208, -0.158, -0.053, 0.049, 0.113], "LDA": [0.0, -0.223, -0.299, -0.238, -0.087, 0.138, 0.186], "HSE06": [0.0, -0.293, -0.403, -0.371, -0.229, 0.019, 0.085]}}, "in_r²SCAN+rVV10": {"clean_wall_energy_mJ_per_m2": 69, "single_domain": {"lattice_Å": {"a": 3.875, "c": 4.21}, "change_of_polarisation_as_the_wall_passes_by_Berry_phases_µC_per_cm2": 142.2}, "deep_in_A": {"Mg in place of Ti": {"distances_to_the_nearest_counter_ions_Å": [1.94, 2.03, 2.07, 2.07, 2.08, 4.16], "Bader_charge": 1.75}, "a vacancy of O": {"distances_of_the_nearest_counter_ions_from_the_empty_site_Å": [2.39, 2.6, 2.78, 2.79, 2.86, 2.86]}, "from_the_first_part_to_the_second_Å": [-1.89, 0.0, -1.79], "furthest_move_of_a_host_atom": "Ti, by 0.63 Å"}, "deep_in_B": {"Mg in place of Ti": {"distances_to_the_nearest_counter_ions_Å": [1.93, 1.97, 2.03, 2.03, 2.44, 4.15], "Bader_charge": 1.75}, "a vacancy of O": {"distances_of_the_nearest_counter_ions_from_the_empty_site_Å": [2.15, 2.2, 2.69, 2.69, 3.18, 3.18]}, "from_the_first_part_to_the_second_Å": [-1.16, 0.0, -1.82], "furthest_move_of_a_host_atom": "Ti, by 0.28 Å"}, "at_the_lowest_of_the_wall's_places": {"Mg in place of Ti": {"distances_to_the_nearest_counter_ions_Å": [1.94, 2.04, 2.07, 2.07, 2.09, 4.17], "Bader_charge": 1.75}, "a vacancy of O": {"distances_of_the_nearest_counter_ions_from_the_empty_site_Å": [2.21, 2.59, 2.8, 2.8, 2.88, 2.88]}, "from_the_first_part_to_the_second_Å": [-1.87, 0.0, -1.79], "furthest_move_of_a_host_atom": "Ti, by 0.40 Å"}}, "from_the_last_filled_level_to_the_first_empty_one_on_the_k-mesh_deep_in_A_deep_in_B_and_at_the_lowest_place_eV": {"r²SCAN+rVV10": [2.26, 2.23, 2.24], "HSE06": [3.14, 3.12, 3.13], "with_the_walls_and_no_defect": {"r²SCAN+rVV10": 2.36, "HSE06": 3.27}}, "structure_in_r²SCAN+rVV10": {"about": "The atoms within 3.9 Å of the first-named part of the defect at the lowest of the wall's places, in Å from it.", "atoms": ["Mg 0.000 0.000 0.000", "O 1.465 0.000 1.274", "O -1.728 0.000 1.077", "O -0.377 -1.988 -0.426", "O -0.376 1.988 -0.425", "O 0.997 0.000 -1.834", "Pb 2.801 1.864 0.109", "Pb 2.801 -1.864 0.109", "Pb -2.828 -1.958 0.087", "Pb -2.828 1.959 0.087", "Pb -0.189 2.011 -2.786", "Pb -0.189 -2.011 -2.787", "Pb 0.283 1.893 2.881", "Pb 0.283 -1.892 2.881", "Ti -2.697 0.000 2.724", "Ti 2.449 0.000 -2.960", "Ti -0.126 -3.857 -0.071", "Ti -0.126 3.857 -0.071"]}, "run_times": ["r²SCAN+rVV10 relaxation of the unit cell in our DFT code, with starts or steps proposed by the learned potential PET-MAD, and its Berry phases (5 atoms): 31 s on 8 vCPUs (AMD EPYC).", "r²SCAN+rVV10 relaxations and elastic bands of a clean wall in our DFT code, with starts or steps proposed by the learned potential PET-MAD (65 atoms): 1,743 s on 8 vCPUs (AMD EPYC).", "r²SCAN+rVV10 single points in our DFT code, with a search for lower electronic states (65 atoms): 338 s on 8 vCPUs (AMD EPYC).", "r²SCAN+rVV10 relaxations of the clean wall in the defect's cell, in our DFT code, with starts or steps proposed by the learned potential PET-MAD (260 atoms): 1,475 s on 32 vCPUs (AMD EPYC).", "r²SCAN+rVV10 relaxations of the defect with the wall at one place, in our DFT code, with starts or steps proposed by the learned potential PET-MAD, 10 runs (259 atoms): 431 to 4,548 s each on 16 vCPUs (AMD EPYC, AMD EPYC 9755, Intel Xeon, Intel Xeon 6975P-C).", "r²SCAN+rVV10 relaxations in our DFT code, where the defect's forms at the wall's places differed, from each other's: 7 s on 16 vCPUs (AMD EPYC).", "r²SCAN+rVV10 single points in our DFT code, with a search for lower electronic states, 2 runs (259 to 260 atoms): 1,454 to 8,935 s each on 16 vCPUs (AMD EPYC, Intel Xeon Platinum 8375C).", "r²SCAN single points in our DFT code, with a search for lower electronic states, 2 runs (259 to 260 atoms): 1,357 to 4,344 s each on 16 vCPUs (AMD EPYC).", "PBEsol single points in our DFT code, with a search for lower electronic states, 2 runs (259 to 260 atoms): 357 to 1,012 s each on 16 vCPUs (AMD EPYC).", "LDA single points in our DFT code, with a search for lower electronic states, 2 runs (259 to 260 atoms): 306 to 1,425 s each on 16 vCPUs (AMD EPYC, AMD EPYC 9755).", "HSE06 single points in our DFT code, with a search for lower electronic states (260 atoms): 188 s on one H200.", "HSE06 single points in our DFT code, with a search for lower electronic states (259 atoms): 342 s on one H100."]}